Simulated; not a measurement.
{"formula": "K4YNp3S8", "space_group": "R-3m", "property": "effective masses", "method": {"name": "r²SCAN+rVV10 without spin–orbit coupling or phonons, as the bare bands' conductivity masses, averaged over each edge's carriers at 300 K", "program": "The DFT code and BoltzTraP2 26.3.1", "known_error": "We have no test on magnets or on f bands, whose masses depend strongly on the functional."}, "notes": ["A carrier's mass is the harmonic mean over directions.", "The distance to the next band is the least at one k-point, among the states within 0.1 eV of the edge.", "A density-of-states mass is that of one band with both spins which would hold as many carriers.", "Spin–orbit coupling splits a degenerate valence top, and can make the holes' density-of-states mass lighter.", "The moments are held in their order, which a real crystal may have lost at 300 K. Another order, even of nearly the same energy, can halve or double a heavy mass.", "The calculated cell is nearly 4 copies of a smaller one. That folds the bands, so the next band can be the same one, brought from another wavevector.", "In reality an actinide's 5f bands are much changed by spin–orbit coupling and by correlation, which are left out, so the figures for any edge that is made of them are only a rough guide.", "The remaining notes are on the crystal's structure and ground state.", "A partly filled 5f shell has several states in r²SCAN, and a calculation can end in one that is up to 0.1 eV per atom above the lowest, with another gap and another ranking of the magnetic orders.", "The ground state's moments on neptunium are the spins alone, without the orbital moments that spin–orbit coupling brings. The real moments on neptunium, and their order, may be quite different, or they may vanish.", "r²SCAN puts the filled 5f levels of neptunium too high and the empty ones too low, so the real gap may be much wider than r²SCAN's.", "The ground state's two gaps alone don't show whether spin–orbit coupling has inverted the bands.", "With spin–orbit coupling a gap in r²SCAN+rVV10 is usually too narrow, unless the bands are inverted, so it needn't be nearer the real one than the gap without.", "r²SCAN+rVV10 can choose the wrong magnetic order, or give one to a crystal that really has none."], "caution": "Some of these results are doubtful; see the notes after them.", "structure": {"cell": {"a": 8.242, "c": 21.741}, "sites": [["K", "3a", 0, 0, 0], ["K", "9e", 0.5, 0, 0], ["Y", "3b", 0, 0, 0.5], ["Np", "9d", 0.5, 0, 0.5], ["S", "6c", 0, 0, 0.2358], ["S", "18h", 0.1637, 0.8363, 0.5688]], "relaxed_in": "r²SCAN+rVV10", "starting_structure": "a calculated one from the Alexandria database"}, "values": {"electron_mass_mₑ": 0.46, "electron_masses_by_direction_mₑ": {"in the ab plane": 0.38, "along c": 0.75}, "electron_density_of_states_mass_mₑ": 0.71, "effective_density_of_conduction_states_at_300_K_per_cm3": 1.5e+19, "distance_to_the_next_conduction_band_of_its_spin_eV": 0.0, "distance_to_the_conduction_bottom_of_the_other_spin_eV": 0.38, "hole_mass_mₑ": 1.4, "hole_masses_by_direction_mₑ": {"in the ab plane": 0.98, "along c": 18}, "hole_density_of_states_mass_mₑ": 2.0, "effective_density_of_valence_states_at_300_K_per_cm3": 7e+19, "distance_to_the_next_valence_band_of_its_spin_eV": 0.0, "distance_to_the_valence_top_of_the_other_spin_eV": 2.21}, "ground_state": {"method": "r²SCAN+rVV10", "program": "dft", "energy_above_hull_meV_per_atom": 0, "magnetic_order": "ferromagnetic", "kind_of_order_is_decided_in_this_method": false}, "notes_on_the_results": {"notes": ["Spin–orbit coupling, which is left out, takes much of r²SCAN+rVV10's gap, so the real masses may be far from these, and even several times lighter.", "Two bands of one spin meet at the conduction bottom, to within 5 meV.", "Two bands of one spin meet at the valence top, to within 5 meV.", "The gap of these bands, 0.58 eV, is well under HSE06's, 1.45, so their edges may be other states than the real ones, or have other shapes.", "The remaining notes are on the crystal's structure and ground state.", "The magnetic order is undecided, since the lowest states are too close to rank with confidence.", "The gap depends on the order: in r²SCAN+rVV10 and on the same k-points, another state, with opposed spins and no net moment, has a gap that is 0.15 eV wider."]}, "run_times": {"this_property": ["r²SCAN+rVV10 single point with band energies, 7 runs (16 atoms, 98 k-points, spin-polarised): from 52 s (bands at 121 k-points) to 4.3 min (bands at 320 k-points) on 16 vCPUs, summing to 17 min.", "BoltzTraP2, band interpolation and Boltzmann transport (16 atoms, 12 bands, 603 irreducible k-points): 12 s on 4 vCPUs (Intel Xeon).", "Together these used 4.5 vCPU-hours."]}}